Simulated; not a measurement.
{"material": "amorphous As₁₉Se₆₇Te₁₄", "family": "selector and phase-change alloys", "design": {"base": "Se", "second": "Te", "second_percent": 14, "third": "As", "third_percent": 19, "fourth": null, "fourth_percent": 0}, "nominal_atomic_percent": {"As": 19.0, "Se": 67.0, "Te": 14.0}, "method": "One cell of this glass, which learned potentials quenched from the melt and DFT then relaxed. One cell's values scatter about the glass's. The melts were cooled under a load, which was chosen to bring six trial glasses near their measured densities. So fast a quench leaves more disorder than a real glass has, and the composition may really crystallise or unmix. The cells were relaxed in r²SCAN+rVV10 at one k-point, without spin, first by VASP and then more tightly by our DFT code, which moved this cell's atoms by up to 1.08 Å. The density, the neighbours, the spectrum and HSE06's levels are our DFT code's, of the cells as it left them. The moduli, the formation energy and any dielectric constant are VASP's, of the cells as VASP had left them. A cell counts as relaxed if no force is over 0.15 eV/Å. A learned potential proposes how the ions follow a strain or a field, and directions in which it slides are pinned. That can leave one cell's modulus a fifth too high. The moduli are Voigt's averages, an upper bound. Neighbours are counted within 0.4 Å of the sum of their covalent radii but not across four-membered rings, and their means are over the atoms. The mean bond length averages each kind of bond's median. The formation energy is from the elements' crystals and molecules, whose runs had their own cutoff and k-meshes, with no correction. The electrons' responses are plain r²SCAN's. The spectrum is our DFT code's, of independent electrons on a 2×2×2 mesh, with the empty bands raised by HSE06's shift. Tauc's line is fitted where α is 100,000 to 400,000 per cm. The index is at 1550 nm, from that spectrum alone. The index leaves out the defects' absorption, below the Tauc gap or under 0.25 eV in r²SCAN. From that cut up to the foot of the range of Tauc's fit, or to 0.2 eV above the cut if that is higher, ε₂ is capped by a curve of Tauc's form, (1 − cut/E)², which is scaled to meet the spectrum there, so that ε₂ falls to zero with no step. That shape is a choice. The cut, and the share of ε₂ that the cap keeps, are the whole glass's. A nearly gapless cell's index can be a fifth from the others'. In plain r²SCAN this cell's gap is 0.46 eV at Γ, but 0.27 eV on the spectrum's mesh, so a gap at Γ overstates its band gap.", "check_against_measurements": {"summary": "Against measurements on chalcogenide films and glasses, this method's mean error, and its root-mean-square error in a change, were: density 3% low and 4% (32 cases, and 1 with no value); Young's modulus 14% low and 20% (32 cases); index 7% high and 11% (18 cases); dielectric constant κ 4% high and 24% (8 cases, and 2 with no value); Tauc gap 22% low and 29% (27 cases). Over amorphous materials of all sorts, they were 1% high and 2% for 50 bond lengths, and 1% high and 13% for 53 coordination numbers. Between like materials the Tauc gap did no better than predicting no change. There were too few cases to judge dielectric constant κ. No formation energy or thermal conductivity was compared. The check didn't have the cap on the spectrum, or our DFT code's relaxation, spectra and levels, so the errors with those are untested.", "properties": {"density": {"bar": "met", "least_change_taken_as_resolved": "10%"}, "Young's modulus": {"bar": "missed, with an error in a change of 20%, against a bar of 13% and 44% for predicting no change", "least_change_taken_as_resolved": "22%"}, "refractive index": {"bar": "missed, with an error in a change of 11%, against a bar of 3.5% and 22% for predicting no change", "least_change_taken_as_resolved": "13%"}, "mean bond length": {"bar": "missed, with an error in a change of 2.7% among films, against a bar of 2% and 22% for predicting no change", "least_change_taken_as_resolved": "4%"}, "mean coordination number": {"bar": "missed, with an error in a change of 13% (15% among films), against a bar of 10% and 69% for predicting no change", "least_change_taken_as_resolved": "17%"}}, "failed": {"Tauc gap, between like materials": "an error in a change of 29%, against a bar of 9% and 24% for predicting no change"}}, "atoms_in_the_cell": {"As": 20, "Se": 69, "Te": 14}, "density_g_per_cm3": 4.454, "youngs_modulus_gpa": null, "mean_coordination": 2.233, "mean_bond_length_angstrom": 2.464, "formation_energy_ev_per_atom": 0.04, "refractive_index": 2.969, "tauc_gap_ev": 1.211, "bulk_modulus_gpa": null, "shear_modulus_gpa": null, "hse06_gap_between_levels_at_gamma_ev": 0.694, "failures": ["It gave no response to a field. As VASP had left it, its gap in r²SCAN is under 0.25 eV on the spectrum's finer mesh, which is too narrow for a finite field, and its response is left out."], "structure_from_the_learned_potential": {"cubic_cell_side_angstrom": 14.655, "positions_angstrom": {"As": [[0.058, 1.723, 2.309], [7.108, 4.311, 2.509], [8.031, 1.497, 0.368], [1.964, 12.022, 13.55], [11.283, 13.291, 6.178], [9.212, 11.085, 4.088], [6.884, 9.006, 5.092], [0.312, 11.213, 8.871], [9.644, 1.482, 8.703], [6.68, 7.157, 8.292], [7.942, 8.583, 13.278], [3.141, 5.316, 9.095], [2.221, 2.712, 6.673], [11.687, 2.783, 0.977], [1.423, 14.291, 4.766], [7.201, 4.132, 9.836], [1.062, 6.237, 6.575], [9.664, 7.684, 10.112], [11.927, 8.906, 7.642], [4.626, 8.081, 0.278]], "Se": [[11.808, 8.24, 2.057], [7.796, 0.636, 10.215], [14.466, 8.338, 14.19], [5.933, 1.724, 13.861], [6.077, 1.522, 8.889], [11.314, 7.601, 13.046], [13.241, 4.568, 13.37], [4.037, 13.051, 14.176], [12.046, 13.369, 0.691], [13.287, 2.284, 13.904], [9.438, 2.286, 13.253], [0.652, 8.5, 12.018], [13.333, 12.925, 8.713], [11.875, 1.994, 6.849], [9.179, 10.004, 0.12], [0.178, 3.981, 6.31], [5.571, 0.169, 7.022], [3.368, 9.526, 6.635], [0.93, 11.606, 1.049], [4.516, 12.825, 4.734], [5.843, 11.623, 9.135], [1.367, 13.908, 10.78], [13.895, 0.059, 3.875], [9.256, 5.056, 3.079], [5.368, 9.481, 3.115], [2.488, 1.327, 14.574], [11.032, 0.568, 1.769], [6.86, 2.456, 4.14], [8.088, 13.739, 0.056], [2.388, 2.98, 9.08], [8.882, 9.927, 10.368], [1.233, 0.524, 7.02], [0.706, 12.1, 5.505], [11.408, 11.126, 5.095], [9.688, 12.915, 7.964], [1.797, 3.344, 13.593], [11.205, 0.962, 10.463], [1.103, 6.604, 8.957], [6.128, 10.189, 13.113], [3.53, 3.78, 12.077], [1.424, 9.298, 0.974], [3.902, 7.273, 12.771], [11.206, 9.896, 13.587], [8.916, 8.689, 3.868], [8.742, 4.494, 13.671], [12.059, 7.939, 9.844], [0.597, 13.975, 13.002], [3.486, 6.13, 1.164], [7.62, 11.13, 5.919], [4.843, 13.007, 2.354], [9.487, 3.983, 9.023], [9.376, 14.241, 4.976], [1.891, 2.79, 3.497], [11.694, 13.63, 13.087], [3.442, 5.616, 6.718], [11.816, 6.08, 4.898], [4.761, 9.147, 11.522], [6.438, 11.27, 2.064], [13.113, 4.278, 9.653], [13.196, 3.512, 2.739], [14.256, 9.442, 7.391], [6.766, 6.401, 10.609], [6.252, 4.81, 7.705], [6.912, 7.228, 0.375], [13.322, 7.101, 3.383], [9.015, 7.238, 7.767], [6.297, 6.083, 3.954], [12.469, 6.552, 7.059], [8.241, 3.138, 5.897]], "Te": [[10.391, 2.001, 4.876], [5.173, 12.844, 11.675], [11.055, 11.479, 9.628], [5.793, 4.272, 13.332], [10.429, 6.358, 0.747], [3.869, 2.052, 1.953], [11.428, 4.545, 11.524], [14.058, 10.652, 11.297], [9.166, 13.219, 12.497], [4.123, 12.837, 7.843], [13.477, 1.73, 9.658], [3.772, 6.45, 3.664], [3.697, 0.307, 10.705], [2.826, 10.796, 4.647]]}}, "structure_relaxed_by_dft": {"cubic_cell_side_angstrom": 14.822, "positions_angstrom": {"As": [[0.255, 1.44, 2.237], [7.262, 4.419, 2.48], [8.282, 1.445, 0.358], [1.592, 12.342, 12.951], [11.231, 13.264, 6.229], [9.132, 11.022, 4.163], [6.689, 8.979, 5.164], [0.086, 11.439, 9.25], [9.642, 1.411, 8.783], [6.729, 7.237, 8.659], [7.9, 8.868, 13.394], [3.247, 5.595, 9.191], [2.104, 3.258, 6.65], [12.035, 2.749, 1.363], [1.924, 0.074, 5.138], [7.164, 4.092, 9.847], [1.094, 6.86, 6.844], [9.691, 7.808, 10.383], [11.901, 9.115, 8.009], [4.715, 7.894, 0.322]], "Se": [[11.731, 8.067, 2.335], [7.878, 0.673, 10.498], [14.719, 8.641, 14.478], [6.191, 1.642, 13.989], [6.304, 1.451, 8.878], [11.003, 7.638, 13.443], [13.332, 4.775, 13.509], [3.879, 13.032, 13.732], [12.421, 13.627, 0.476], [13.622, 2.592, 14.354], [9.797, 2.373, 13.53], [0.313, 8.697, 12.185], [13.334, 13.169, 8.905], [11.857, 1.761, 7.003], [9.01, 10.319, 0.143], [0.176, 4.653, 6.347], [6.371, 14.563, 7.212], [3.471, 9.656, 6.533], [0.955, 12.109, 0.454], [4.831, 13.192, 4.405], [6.067, 11.76, 9.961], [1.403, 14.25, 10.391], [0.196, 14.273, 3.606], [9.487, 4.979, 3.077], [5.149, 9.498, 3.224], [2.588, 1.384, 14.464], [11.283, 0.464, 1.714], [7.009, 2.4, 3.869], [8.356, 13.853, 0.003], [2.334, 3.305, 9.065], [8.938, 10.095, 10.575], [0.675, 1.303, 6.778], [1.644, 12.863, 6.422], [11.301, 11.04, 5.255], [9.63, 13.017, 8.036], [2.107, 3.461, 13.46], [11.205, 0.956, 10.564], [1.164, 6.874, 9.249], [5.927, 10.284, 13.35], [3.936, 3.688, 12.007], [1.655, 9.87, 0.618], [3.736, 7.328, 13.025], [11.238, 9.784, 14.243], [8.695, 8.651, 3.878], [9.088, 4.573, 13.97], [12.068, 8.096, 10.202], [0.507, 14.46, 12.572], [3.869, 5.75, 1.097], [7.497, 11.085, 5.963], [5.007, 12.933, 2.132], [9.456, 3.913, 9.06], [9.46, 14.239, 4.876], [2.057, 2.748, 3.153], [11.917, 14.021, 13.066], [3.46, 6.166, 6.863], [11.242, 6.125, 5.524], [4.753, 9.104, 11.713], [6.459, 11.024, 2.033], [13.242, 4.187, 9.686], [13.503, 2.963, 3.264], [14.21, 9.713, 7.726], [6.874, 6.274, 10.904], [6.233, 5.024, 7.781], [7.041, 7.171, 0.132], [12.739, 6.526, 3.742], [9.076, 7.279, 8.07], [6.397, 6.018, 4.081], [12.469, 6.732, 7.404], [8.172, 2.979, 5.819]], "Te": [[10.392, 1.881, 5.002], [5.412, 13.661, 11.8], [11.015, 11.709, 9.775], [5.992, 4.199, 13.444], [10.828, 5.959, 0.877], [4.02, 1.857, 1.698], [11.639, 4.54, 11.577], [13.842, 10.883, 11.621], [9.435, 13.37, 12.574], [4.836, 12.672, 8.002], [13.496, 1.582, 9.734], [3.884, 5.882, 3.636], [3.694, 0.516, 10.268], [2.955, 11.28, 4.808]]}}, "structure_as_vasp_had_left_it": {"cubic_cell_side_angstrom": 14.775, "positions_angstrom": {"As": [[14.765, 1.692, 2.335], [7.267, 4.43, 2.555], [8.195, 1.51, 0.356], [1.674, 12.322, 12.982], [11.33, 13.205, 6.18], [9.161, 10.991, 4.094], [6.659, 9.026, 5.165], [0.232, 11.388, 9.205], [9.763, 1.344, 8.708], [6.713, 7.151, 8.614], [7.926, 8.815, 13.354], [3.262, 5.533, 9.198], [2.245, 3.098, 6.656], [11.856, 2.913, 1.11], [1.474, 14.642, 4.938], [7.213, 3.993, 9.793], [1.052, 6.656, 6.821], [9.673, 7.828, 10.347], [11.949, 9.122, 7.987], [4.717, 7.836, 0.344]], "Se": [[11.544, 8.203, 2.325], [7.901, 0.549, 10.419], [14.734, 8.608, 14.422], [6.058, 1.653, 14.015], [6.394, 1.332, 8.732], [11.104, 7.706, 13.306], [13.323, 4.784, 13.375], [3.961, 13.03, 13.708], [12.379, 13.673, 0.591], [13.487, 2.558, 14.13], [9.654, 2.387, 13.41], [0.423, 8.662, 12.14], [13.442, 13.116, 8.807], [11.96, 1.689, 7.075], [9.031, 10.306, 0.111], [0.22, 4.397, 6.376], [6.373, 14.379, 7.095], [3.252, 9.562, 6.41], [0.954, 12.077, 0.506], [4.592, 13.094, 4.44], [5.891, 11.615, 9.767], [1.529, 14.229, 10.424], [14.082, 14.751, 3.919], [9.52, 4.951, 3.055], [5.172, 9.472, 3.17], [2.446, 1.335, 14.621], [11.24, 0.634, 1.74], [7.055, 2.421, 3.959], [8.314, 13.862, 0.052], [2.464, 3.207, 9.077], [9.007, 10.135, 10.579], [1.145, 0.976, 7.056], [1.039, 12.517, 6.012], [11.332, 10.987, 5.195], [9.722, 12.986, 7.987], [1.948, 3.399, 13.58], [11.239, 0.921, 10.564], [1.143, 6.74, 9.233], [5.928, 10.2, 13.26], [3.732, 3.6, 12.081], [1.685, 9.843, 0.657], [3.837, 7.157, 12.98], [11.259, 9.864, 14.089], [8.667, 8.621, 3.903], [8.966, 4.598, 13.865], [12.067, 8.065, 10.166], [0.57, 14.428, 12.575], [3.958, 5.67, 1.157], [7.504, 11.155, 5.873], [4.893, 12.943, 2.165], [9.505, 3.867, 8.984], [9.561, 14.217, 4.841], [1.896, 2.759, 3.394], [11.915, 13.979, 13.12], [3.463, 6.089, 6.864], [11.183, 6.201, 5.513], [4.767, 8.971, 11.651], [6.412, 11.077, 2.022], [13.244, 4.159, 9.618], [13.339, 3.528, 2.927], [14.277, 9.63, 7.711], [6.906, 6.176, 10.849], [6.257, 4.919, 7.736], [7.07, 7.181, 0.203], [12.675, 6.842, 3.786], [9.049, 7.326, 8.02], [6.409, 6.038, 4.164], [12.478, 6.701, 7.375], [8.308, 2.999, 5.856]], "Te": [[10.509, 1.885, 5.001], [5.509, 13.517, 11.72], [11.1, 11.686, 9.744], [5.866, 4.193, 13.404], [10.679, 6.079, 0.822], [3.837, 1.86, 1.897], [11.598, 4.555, 11.47], [13.896, 10.839, 11.56], [9.409, 13.386, 12.593], [4.661, 12.618, 7.875], [13.528, 1.55, 9.712], [3.898, 5.856, 3.697], [3.856, 0.503, 10.247], [2.761, 11.109, 4.621]]}}, "electronic_dielectric_constant": null, "notes_on_the_results": {"why_null": "Values of youngs_modulus_gpa, bulk_modulus_gpa and shear_modulus_gpa that aren't known to be sound are left out."}, "run_times": ["melt and quench on a learned NEP in LAMMPS, and an anneal on PET-MAD-S 1.6, 6 runs (97 to 103 atoms): 1,052 to 1,222 s each on 4 vCPUs (AMD EPYC).", "r²SCAN+rVV10 relaxation in our DFT code, 6 runs (97 to 103 atoms): 114 to 410 s each on 8 vCPUs (AMD EPYC).", "r²SCAN optical spectrum and HSE06 levels in our DFT code, 6 runs (97 to 103 atoms): 122 to 239 s each on 16 vCPUs (AMD EPYC, Intel Xeon)."]}